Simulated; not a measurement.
{"formula": "NiZnSi", "space_group": "Pnma", "property": "Bader charges", "method": {"name": "r²SCAN, with Bader's analysis of the density", "program": "our DFT code", "known_error": "In our tests on over 100 crystals, our DFT code's and VASP's mean charges of an element differed by 0.01 e in the median, and by about 0.3 e at most, in perchlorates, where our DFT code's match a calculation with all the electrons."}, "notes": ["A Bader charge is not an oxidation state: in a salt it's usually smaller, and in an alloy it also counts how the atoms share the space.", "Our own script averages the atoms' charges, and gives any maximum of the density on a bond between two like atoms of a non-metal or metalloid to those atoms.", "Electrons between the atoms, as in an electride, count as an atom's unless the density has a maximum there."], "values": {"mean_charges_e": {"Ni": -0.58, "Zn": 0.39, "Si": 0.19}, "mean_basin_volumes_Å3": {"Ni": 12.8, "Zn": 11.8, "Si": 13.1}}, "structure": {"cell": {"a": 5.638, "b": 3.576, "c": 7.466}, "sites": [["Ni", "4c", 0.2175, 0.25, 0.1619], ["Zn", "4c", 0.4637, 0.25, 0.8474], ["Si", "4c", 0.3455, 0.25, 0.4607]], "relaxed_in": "r²SCAN", "starting_structure": "a calculated one from the Open Quantum Materials Database"}, "ground_state": {"method": "r²SCAN", "program": "our DFT code", "energy_above_hull_meV_per_atom": 84, "magnetic_order": "none"}, "run_times": {"this_property": ["Our DFT code, r²SCAN single point with Bader charges (12 atoms, 600 k-points): 96 s on 4 vCPUs (Intel Xeon)."]}}